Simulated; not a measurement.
{"formula": "Bi(TeO3)I", "space_group": "P2_1/c", "property": "band gap under pressure", "method": {"name": "r²SCAN+rVV10, from cells of slightly less and more volume with the shape and atoms relaxed, at 0 K", "program": "dft", "known_error": "In our tests of r²SCAN on nine mostly stiff crystals without moments, the gap's dE/d ln V was on average 1.0 eV from the measured one and its dE/dP 7 meV per GPa, though a soft crystal's error per GPa can be many times that."}, "notes": ["Its molecules, chains or layers are only weakly bound to one another, so the modulus, and any slope per GPa, is rough.", "The slopes leave out spin–orbit coupling, which can change them.", "The remaining notes are on the crystal's structure and ground state.", "Without spin–orbit coupling, a wide gap in r²SCAN+rVV10 of an oxide of Bi is typically within about 10% of the measured edge of absorption.", "With spin–orbit coupling a gap in r²SCAN+rVV10 is usually too narrow, so it needn't be nearer the real one than the gap without."], "caution": "Some of these results are doubtful; see the notes after them.", "values": {"gap_slope_with_pressure_meV_per_GPa": -13.9, "gap_slope_with_log_volume_eV": 0.39, "least_direct_gap_slope_with_log_volume_eV": -0.2, "hydrostatic_bulk_modulus_GPa": 27.9}, "structure": {"cell": {"a": 9.074, "b": 7.078, "c": 8.014, "beta": 104.23}, "sites": [["Bi", "4e", 0.0951, 0.1265, 0.328], ["Te", "4e", 0.2371, 0.6784, 0.507], ["I", "4e", 0.3705, 0.1636, 0.6474], ["O", "4e", 0.0696, 0.6473, 0.9721], ["O", "4e", 0.1084, 0.0029, 0.8748], ["O", "4e", 0.2093, 0.6202, 0.7273]], "relaxed_in": "r²SCAN+rVV10", "starting_structure": "a calculated one from the Materials Project"}, "ground_state": {"method": "r²SCAN+rVV10", "program": "dft", "energy_above_hull_meV_per_atom": 0, "band_gap_eV": 2.71, "band_gap_with_spin_orbit_eV": 2.3, "magnetic_order": "none"}, "notes_on_the_results": {"notes": ["With 2% less and more volume (steps of 0.02 in ln V), and the shape and atoms relaxed, the pressure changes by +0.61 and −0.51 GPa, which is a bulk modulus of 27.9 GPa. Each 1% of volume changes a by 0.54%, b by 0.23% and c by 0.23%, and the angles too.", "The r²SCAN+rVV10 gap changes by −6 meV when squeezed and by +9 meV when stretched, so dE/d ln V is 0.39 eV and dE/dP is −13.9 meV per GPa.", "The least direct gap changes by +6 meV when squeezed and by −2 meV when stretched, so its dE/d ln V is −0.20 eV and its dE/dP is 7.1 meV per GPa. The two sides differ, so that slope is rough.", "A slope of under 1 eV in the volume is within the method's error, so even its sign is unsure.", "The remaining notes are on the crystal's structure and ground state.", "Learned potentials relaxed some other structures of this formula and put them higher, and DFT didn't calculate them, so one may still be lower.", "The ground state's band edges weren't searched for again with spin–orbit coupling, so its gap with that may be too wide."]}, "run_times": {"this_property": ["r²SCAN+rVV10 relaxation in a fixed cell, 9 runs (24 atoms, 90 k-points): from 14 s (1 step) to 48 s (7 steps) on 16 vCPUs (AMD EPYC), summing to 5.1 min.", "r²SCAN+rVV10 single point with band energies, 3 runs (24 atoms, 24 k-points): from 8 s (bands at 37 k-points) to 25 s (bands at 50 k-points) on 16 vCPUs, summing to 42 s.", "Together these used 93 vCPU-minutes."]}}